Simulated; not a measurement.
{"formula": "YCu2O4", "space_group": "I4_1/a", "property": "vacancy", "of": {"defect": "Y vacancy", "charge": 0}, "method": {"name": "r²SCAN supercell, relaxed in a fixed cell", "program": "dft", "known_error": "In 25 pure metals the vacancy's energy was 0.3 eV from the measured one on average and up to 1.1 eV off, and five vacancies other than O's in compounds with a gap were 0.2 to 1.1 eV too low; no alloy or metallic compound was checked, and of magnetic compounds only two oxides, whose O vacancies were 0.3 and 0.9 eV too high."}, "notes": ["It is in an antiferromagnetic supercell of 84 atoms that repeats every 10.1 Å.", "In the compound the chemical potential of Y is at most its element's, and wherever it is lower, the vacancy costs less by as much.", "Only the neutral defect was calculated, though in a crystal with a gap a charged one may cost less.", "The remaining notes are on the crystal's structure and ground state.", "r²SCAN can choose the wrong magnetic order, or give one to a crystal that really has none."], "caution": "Some of these results are doubtful; see the notes after them.", "values": {"formation_energy_with_its_atom_put_in_its_element_eV": 12.03, "the_same_with_no_atom_moved_eV": 13.42, "element_as": "hcp Y (space group P6_3/mmc, ferromagnetic in r²SCAN, unlike the real metal; the moments lower that metal by about 40 meV per Y atom)", "change_of_net_moment_muB": 1.0}, "structure": {"origin_choice": 2, "cell": {"a": 5.637, "c": 9.561}, "sites": [["Y", "4a", 0, 0.25, 0.125], ["Cu", "8d", 0, 0, 0.5], ["O", "16f", 0.1465, 0.0405, 0.3232]], "relaxed_in": "r²SCAN", "starting_structure": "a calculated one from the Alexandria database"}, "ground_state": {"method": "r²SCAN", "program": "dft", "energy_above_hull_meV_per_atom": 0, "magnetic_order": "antiferromagnetic"}, "notes_on_the_results": {"notes": ["Those differ slightly, which adds to the error of any difference between the runs, and can by itself fail a check.", "Relaxing moves the nearest atoms: 8 O by 0.08 to 0.32 Å outwards.", "The crystal's gap in r²SCAN is 0.40 eV, and the vacancy leaves 1.0 electrons in it, about 0.1 eV above the valence band.", "A learned potential (PET-OMat) gave DFT its first guess, and found no other low minimum by pushing the atoms around this vacancy. From the undistorted crystal, DFT reached the same energy. Eight further starting structures for DFT had a new bond between two of the vacancy's anions, or one anion moved into the empty site. Those gave no clearly lower form. Also relaxed: the same site from a starting structure with bonded anions, 1.82 eV higher (its largest move is O's 0.61 Å, its shortest new contact is O–O at 1.43 Å and its highest filled level lies about 0.2 eV above the valence band); the same site from a starting structure with bonded anions, 2.02 eV higher (its largest move is O's 0.77 Å, its shortest new contact is O–O at 1.45 Å and its highest filled level lies about 0.1 eV above the valence band); the same site from a starting structure with bonded anions, 2.20 eV higher (its largest move is O's 0.76 Å, its shortest new contact is O–O at 1.42 Å and its highest filled level lies about 0.1 eV above the valence band); the same site from a starting structure with bonded anions, 2.32 eV higher; the same site from a starting structure with an anion in the empty site, 4.35 eV higher.", "The remaining notes are on the crystal's structure and ground state.", "In its magnetic order, a distortion strains the crystal by up to 1.8% and shifts atoms by up to 0.05 Å, which is averaged out in the structure that is given.", "Without a U, the gap in r²SCAN of a compound with moments on an open d shell can be several times too narrow."]}, "run_times": {"this_property": ["The learned potential PET-OMat, relaxations of a supercell with a vacancy (83 atoms, 1 defect position): 60 s on 16 vCPUs (Intel Xeon).", "r²SCAN relaxation in a fixed cell, 11 runs (12 k-points, spin-polarised): from 1.9 min (84 atoms, 6 steps) to 11 min (83 atoms, 21 steps) on 16 vCPUs, summing to 70 min.", "r²SCAN single point, 18 runs (spin-polarised): from 16 s (14 atoms, 288 k-points) to 5.8 min (83 atoms, 48 k-points) on 16 vCPUs, summing to 41 min.", "r²SCAN single point (14 atoms, 72 k-points, spin-polarised): 43 s on 4 vCPUs (Intel Xeon).", "r²SCAN single point, 2 runs (83 atoms, 12 k-points, spin-polarised): 5.5 to 8.6 min each on 16 vCPUs (Intel Xeon).", "Together these used 34 vCPU-hours.", "Its runs, timed or not, include those on the perfect crystal, but not any shared ones behind its element's energy."]}}